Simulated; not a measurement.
{"formula": "Y2SiO5", "space_group": "C2/c", "property": "dielectric response", "method": {"name": "r²SCAN perturbation theory, at 0 K", "program": "dft", "known_error": "In our tests against measurements, in r²SCAN, electronic permittivities of main-group and closed-shell compounds were typically 4% too high (65 crystals), and static ones under 20 were 4% off (85, mostly measured at room temperature)."}, "notes": ["The indices and the reflectance, at normal incidence, hold well below the gap and above the vibrations, and the polarisability is by Clausius and Mossotti's relation. A single permittivity is a mean over directions, and the single index and the reflectance follow from the mean electronic permittivity. The principal indices are listed lowest first, and the birefringence is their spread.", "Tensors have x along a and y in the plane of a and b, and a Born tensor is that of the atom at its site's listed position, with a row for each direction of the field. An element's sites are numbered in the structure's order.", "The listed frequencies are harmonic, at Γ and transverse, with each degenerate set given once. Stability away from Γ wasn't calculated.", "The remaining notes are on the crystal's structure and ground state.", "The gap in r²SCAN is typically 20 to 30% too narrow, by our tests."], "structure": {"cell": {"a": 14.434, "b": 6.736, "c": 10.424, "beta": 122.21}, "sites": [["Y", "8f", 0.0366, 0.2446, 0.4652], ["Y", "8f", 0.1415, 0.1237, 0.8351], ["Si", "8f", 0.1814, 0.4094, 0.3076], ["O", "8f", 0.0179, 0.0955, 0.8976], ["O", "8f", 0.0896, 0.4984, 0.1419], ["O", "8f", 0.1191, 0.2131, 0.3203], ["O", "8f", 0.2037, 0.1465, 0.6752], ["O", "8f", 0.2005, 0.4322, 0.9375]], "relaxed_in": "r²SCAN", "starting_structure": "a measured one from the Crystallography Open Database"}, "values": {"static_permittivity": 11.0, "electronic_permittivity": 3.3, "ionic_permittivity": 7.69, "refractive_index": 1.82, "principal_refractive_indices": [1.808, 1.808, 1.835], "birefringence": 0.027, "reflectance_below_the_gap": 0.084, "electronic_polarisability_Å3_per_formula_unit": 11.1, "static_permittivity_tensor": [[10.1, 0, -0.3], [0, 11.0, 0], [-0.3, 0, 11.9]], "electronic_permittivity_tensor": [[3.28, 0, -0.03], [0, 3.27, 0], [-0.03, 0, 3.35]], "born_charges_e": [{"site": "Y1", "mean": 3.69, "tensor": [[3.38, -0.09, -0.22], [-0.11, 3.77, -0.02], [-0.25, -0.03, 3.93]]}, {"site": "Y2", "mean": 3.74, "tensor": [[3.8, 0.41, -0.04], [0.38, 3.6, 0.11], [0.09, 0.1, 3.82]]}, {"site": "Si", "mean": 3.23, "tensor": [[3.44, 0.11, 0.29], [0.06, 3.15, 0.13], [0.15, 0.02, 3.09]]}, {"site": "O1", "mean": -2.37, "tensor": [[-2.73, 0.18, 0.43], [0.25, -2.03, 0.01], [0.42, 0.08, -2.34]]}, {"site": "O2", "mean": -2.05, "tensor": [[-1.45, -0.24, -0.36], [-0.26, -2.29, 0.36], [-0.36, 0.28, -2.4]]}, {"site": "O3", "mean": -2.11, "tensor": [[-2.02, -0.43, 0.18], [-0.43, -2.5, 0.1], [0.21, 0.13, -1.81]]}, {"site": "O4", "mean": -2.07, "tensor": [[-2.93, 0.27, -0.01], [0.29, -1.37, 0.16], [-0.05, 0.17, -1.9]]}, {"site": "O5", "mean": -2.07, "tensor": [[-1.5, -0.2, -0.28], [-0.18, -2.32, 0.28], [-0.21, 0.28, -2.39]]}], "infrared_active_frequencies_cm-1": [59, 109, 112, 115, 143, 151, 167, 186, 197, 210, 214, 222, 223, 230, 248, 262, 267, 291, 305, 306, 308, 338, 345, 374, 379, 409, 419, 436, 458, 503, 507, 512, 536, 537, 559, 564, 591, 870, 871, 880, 887, 904, 915, 960, 969], "permittivity_that_each_adds": [0.3, 0.15, 0.04, 0.01, 0.18, 0.02, 0.11, 0.6, 0.19, 0.0, 0.99, 0.2, 0.38, 0.44, 0.45, 0.18, 0.03, 0.02, 0.16, 0.7, 0.47, 0.1, 0.42, 0.26, 0.0, 0.05, 0.0, 0.08, 0.08, 0.1, 0.01, 0.22, 0.07, 0.01, 0.04, 0.1, 0.06, 0.0, 0.08, 0.0, 0.08, 0.09, 0.08, 0.0, 0.15], "other_optical_frequencies_cm-1": [88, 92, 109, 124, 135, 148, 161, 163, 180, 186, 189, 197, 199, 207, 220, 227, 246, 253, 272, 284, 302, 314, 319, 331, 347, 362, 372, 390, 398, 402, 420, 430, 511, 521, 528, 546, 552, 555, 573, 590, 872, 882, 899, 902, 941, 957, 968, 994], "highest_polar_longitudinal_frequency_cm-1": 1050}, "measured": ["The measured static permittivity is 10.39, along b, at 296 K, by microwave resonance, on a single crystal (Carvalho et al., arXiv:1503.04089, 2015). In this crystal's measurements the axes have been renamed where needed, so that a, b and c should be those of about 14.40, 6.72 and 10.41 Å. The papers and the calculated cell may name them otherwise.", "A static permittivity can change greatly with temperature where a phonon is soft.", "Measured: electronic permittivity 3.11 (least principal value, infrared generalized ellipsometry).", "Measured: electronic permittivity 3.12 (middle principal value, infrared generalized ellipsometry).", "Measured: electronic permittivity 3.16 (greatest principal value, infrared generalized ellipsometry).", "Measured: highest zone-centre phonon 970.5 cm⁻¹ (infrared generalized ellipsometry).", "Measured: refractive index 1.8 (at 420 nm, at emission peak wavelength).", "Measured: refractive index 1.8 (monoclinic C, single crystal).", "Measured: static permittivity 10.39 (monoclinic, single crystal, along b, 296 K, multi-mode whispering gallery microwave resonator).", "Measured: static permittivity 9.8 (least principal value, infrared generalized ellipsometry)."], "ground_state": {"method": "r²SCAN", "program": "dft", "energy_above_hull_meV_per_atom": 0, "magnetic_order": "none"}, "notes_on_the_results": {"notes": ["Of the 7.69 that the ions add to the mean permittivity, 0.99 comes from the vibration at 214 cm⁻¹ (kinetic energy 72% O and 25% Y) and 0.70 from that at 306 cm⁻¹ (86% O and 12% Y). The lowest vibration that adds 0.1 or more is at 59 cm⁻¹ (62% Y and 34% O), and adds 0.30. The polar vibrations' mean frequency, weighted by what each adds and taken over inverse squares, is 190 cm⁻¹.", "The lowest optical vibration's kinetic energy is 62% Y and 34% O, and the highest one's 59% O and 40% Si.", "The structure's symmetry forbids piezoelectricity."]}, "run_times": {"this_property": ["r²SCAN DFPT Γ-point phonons, permittivity and Born charges with their ground state (32 atoms, 30 k-points): 33 min on 16 vCPUs (Intel Xeon)."]}}